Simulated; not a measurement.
{"formula": "Ti4FeSb2", "space_group": "I4/mcm", "property": "Bader charges", "method": {"name": "r²SCAN, with Bader's analysis of the density", "program": "our DFT code", "known_error": "In our tests on over 100 crystals, our DFT code's and VASP's mean charges of an element differed by 0.01 e in the median, and by about 0.3 e at most, in perchlorates, where our DFT code's match a calculation with all the electrons."}, "notes": ["A Bader charge is not an oxidation state: in a salt it's usually smaller, and in an alloy it also counts how the atoms share the space.", "Our own script averages the atoms' charges, and gives any maximum of the density on a bond between two like atoms of a non-metal or metalloid to those atoms.", "Electrons between the atoms, as in an electride, count as an atom's unless the density has a maximum there.", "The values leave out spin–orbit coupling.", "The remaining notes are on the crystal's structure and ground state.", "r²SCAN puts the magnetic metals Cr, Fe and Co too low in energy beside many of their compounds, so one that has been made can seem unstable, most of all where that element is among its competing phases.", "r²SCAN can give a metal moments that are too large, or that the real one lacks, and can choose the wrong order."], "structure": {"cell": {"a": 10.388, "c": 4.829}, "sites": [["Ti", "16k", 0.0827, 0.2011, 0], ["Fe", "4a", 0, 0, 0.25], ["Sb", "8h", 0.1442, 0.6442, 0]], "relaxed_in": "r²SCAN", "starting_structure": "a calculated one, made by putting other elements into a structure from the Materials Project or the Crystallography Open Database and relaxing it with the learned potential PET-OMat"}, "values": {"mean_charges_e": {"Ti": 1.11, "Fe": -1.69, "Sb": -1.38}, "mean_basin_volumes_Å3": {"Ti": 11.9, "Fe": 17.9, "Sb": 32.3}}, "ground_state": {"method": "r²SCAN", "program": "our DFT code", "energy_above_hull_meV_per_atom": 33, "magnetic_order": "antiferromagnetic"}, "run_times": {"this_property": ["Our DFT code, r²SCAN single point with Bader charges (28 atoms, 160 k-points, spin-polarised): 97 s on 16 vCPUs (AMD EPYC)."]}}